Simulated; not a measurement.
{"formula": "C8H6F3NO", "space_group": "P-1", "property": "Bader charges", "method": {"name": "r²SCAN+rVV10, with Bader's analysis of the density", "program": "our DFT code", "known_error": "In our tests on over 100 crystals, our DFT code's and VASP's mean charges of an element differed by 0.01 e in the median, and by about 0.3 e at most, in perchlorates, where our DFT code's match a calculation with all the electrons."}, "notes": ["Sites are numbered by element in the order of the structure's list, and are given only where an element's atoms differ by 0.05 e or more.", "A Bader charge is not an oxidation state: in a salt it's usually smaller, and in an alloy it also counts how the atoms share the space.", "Our own script averages the atoms' charges, and gives any maximum of the density on a bond between two like atoms of a non-metal or metalloid to those atoms.", "The remaining notes are on the crystal's structure and ground state.", "In a crystal of molecules, the gap in r²SCAN+rVV10 was typically 35 to 45% narrower than by G₀W₀ in our tests."], "structure": {"cell": {"a": 4.924, "b": 7.002, "c": 11.015, "alpha": 101.98, "beta": 99.07, "gamma": 99.03}, "sites": [["C", "2i", 0.0214, 0.2887, 0.1054], ["C", "2i", 0.0528, 0.1303, 0.1753], ["C", "2i", 0.0864, 0.8363, 0.3086], ["C", "2i", 0.0997, 0.6888, 0.3891], ["C", "2i", 0.156, 0.1756, 0.7789], ["C", "2i", 0.172, 0.0284, 0.8452], ["C", "2i", 0.2962, 0.1402, 0.2629], ["C", "2i", 0.3128, -0.0066, 0.3291], ["H", "2i", 0.236, 0.5077, 0.0424], ["H", "2i", 0.3321, 0.2974, 0.7938], ["H", "2i", 0.3606, 0.0362, 0.9131], ["H", "2i", 0.4427, 0.3613, 0.1093], ["H", "2i", 0.4711, 0.2644, 0.2822], ["H", "2i", 0.5019, 0.0012, 0.3965], ["O", "2i", 0.2164, 0.6886, 0.9402], ["N", "2i", 0.2553, 0.4053, 0.096], ["F", "2i", 0.0534, 0.7652, 0.5058], ["F", "2i", 0.0935, 0.4795, 0.6597], ["F", "2i", 0.3527, 0.6367, 0.407]], "relaxed_in": "r²SCAN+rVV10", "starting_structure": "a measured one from the Crystallography Open Database"}, "values": {"mean_charges_e": {"C": 0.41, "H": 0.22, "O": -1.26, "N": -1.34, "F": -0.68}, "charges_of_unlike_sites_e": {"C1": 1.54, "C2": -0.03, "C3": -0.01, "C4": 1.83, "C5": -0.01, "C6": -0.01, "C7": -0.01, "C8": 0.0, "H1": 0.5, "H2": 0.09, "H3": 0.09, "H4": 0.49, "H5": 0.08, "H6": 0.08}, "mean_basin_volumes_Å3": {"C": 9.0, "H": 4.8, "O": 16.9, "N": 15.9, "F": 15.3}}, "ground_state": {"method": "r²SCAN+rVV10", "program": "our DFT code", "energy_above_hull_meV_per_atom": 241, "magnetic_order": "none"}, "notes_on_the_results": {"notes": ["The remaining notes are on the crystal's structure and ground state.", "Its volume ends 8% smaller than in the measured structure from which it began. The calculation leaves out thermal and zero-point expansion."]}, "run_times": {"this_property": ["Our DFT code, r²SCAN+rVV10 single point with Bader charges (38 atoms, 120 k-points): 26 s on 16 vCPUs (AMD EPYC)."]}}